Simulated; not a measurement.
{"formula": "Pb3Bi2S6", "space_group": "C2/m", "property": "effective masses", "method": {"name": "r²SCAN+rVV10 without spin–orbit coupling or phonons, as the bare bands' conductivity masses, averaged over each edge's carriers at 300 K", "program": "The DFT code and BoltzTraP2 26.3.1"}, "notes": ["A carrier's mass is the harmonic mean over directions.", "The distance to the next band is the least at one k-point, among the states within 0.1 eV of the edge.", "Spin–orbit coupling on its heavy atoms can change the masses markedly.", "Values are capped at 50 mₑ. A heavier mass is only rough, and the interpolation's noise can make it far too light.", "Coordinates of k are in the reciprocal axes of the conventional cell.", "The remaining notes are on the crystal's structure and ground state.", "The ground state's two gaps alone don't show whether spin–orbit coupling has inverted the bands.", "Without spin–orbit coupling, the gap in r²SCAN+rVV10 of a compound of Pb, Bi or Po can be far wider than the real one, as it is in PbTe and Bi₂Te₃.", "With spin–orbit coupling a gap in r²SCAN+rVV10 is usually too narrow, unless the bands are inverted, so it needn't be nearer the real one than the gap without."], "caution": "Some of these results are doubtful; see the notes after them.", "values": {"electron_mass_mₑ": 0.24, "electron_masses_by_direction_mₑ": {"along b": 0.13, "along a": 0.21, "normal to the ab plane": "over 50"}, "electron_density_of_states_mass_mₑ": 0.44, "effective_density_of_conduction_states_at_300_K_per_cm3": 7.3e+18, "conduction_bottom_at": "zone-boundary point k = (1, 0, 0)", "distance_to_the_next_conduction_band_eV": 0.36, "hole_mass_mₑ": 0.64, "hole_masses_by_direction_mₑ": {"along b": 0.31, "at 2° from a": 0.73, "at 2° from the normal to the ab plane": 8.1}, "hole_density_of_states_mass_mₑ": 0.72, "effective_density_of_valence_states_at_300_K_per_cm3": 1.5e+19, "valence_top_at": "zone-boundary point k = (1, 0, 0)", "distance_to_the_next_valence_band_eV": 0.23}, "structure": {"cell": {"a": 13.523, "b": 4.074, "c": 20.939, "beta": 92.71}, "sites": [["Pb", "4i", 0.0775, 0, 0.3643], ["Pb", "4i", 0.1742, 0, 0.7639], ["Pb", "4i", 0.3643, 0, 0.0456], ["Bi", "4i", 0.0959, 0, 0.1352], ["Bi", "4i", 0.3589, 0, 0.4506], ["S", "2a", 0, 0, 0], ["S", "2c", 0, 0, 0.5], ["S", "4i", 0.1829, 0, 0.2504], ["S", "4i", 0.266, 0, 0.8977], ["S", "4i", 0.2697, 0, 0.5822], ["S", "4i", 0.4356, 0, 0.3358], ["S", "4i", 0.464, 0, 0.1637]], "relaxed_in": "r²SCAN+rVV10", "starting_structure": "a calculated one from the Materials Project"}, "ground_state": {"method": "r²SCAN+rVV10", "program": "dft", "energy_above_hull_meV_per_atom": 4, "magnetic_order": "none"}, "notes_on_the_results": {"notes": ["Electrons, whose edge lies at the zone-boundary point k = (1, 0, 0): 0.13 mₑ along b, 0.21 along a and 180 normal to the ab plane, with a harmonic mean of 0.24. Their density-of-states mass, with all bands and valleys, is 0.44 mₑ. At the edge's own wavevector, the next band lies 0.38 eV higher. Among the states within 0.1 eV of the edge, that vertical distance falls to about 0.36 eV.", "Spin–orbit coupling may invert these bands, which would make these masses false."], "on_the_method": {"known_error": "Spin–orbit coupling takes much of this crystal's gap, so these masses can be far off, which our tests don't cover."}}, "run_times": {"this_property": ["r²SCAN+rVV10 single point with band energies, 6 runs (22 atoms, 48 k-points): from 19 s (bands at 32 k-points) to 65 s (bands at 320 k-points) on 16 vCPUs (AMD EPYC), summing to 4.2 min.", "BoltzTraP2, band interpolation and Boltzmann transport (22 atoms, 4 bands, 603 irreducible k-points): 10 s on 4 vCPUs (AMD EPYC).", "Together these used 68 vCPU-minutes."]}}